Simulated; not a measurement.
{"formula": "Ag2HgGeS4", "space_group": "Pc", "property": "surface energy and band edges", "of": {"face": "(0 0 1)", "terminations": ["AgGeS2, with HgS at 1.90 Å beneath it as cut", "S, with Ag at 0.11 Å beneath it as cut"]}, "method": {"name": "r²SCAN on a slab", "program": "dft"}, "notes": ["The cut breaks 4.3 Ag–S (2.55 to 2.59 Å), 2.2 Ge–S (2.24 Å) and 2.2 Hg–S (2.57 Å) bonds per nm², for the two new faces together.", "The slab's two sides differ, so its energy and stress are their means, and any pair of numbers is in the order of the terminations.", "The slab is bare and stoichiometric. A learned potential (PET-OMat) chose its cut.", "The values leave out spin–orbit coupling.", "The remaining notes are on the crystal's structure and ground state.", "r²SCAN puts Cu's and Ag's filled d levels too high, so such a compound's gap is typically 0.6 to 1.1 eV too narrow, and can close."], "caution": "Some of these results are doubtful; see the notes after them.", "values": {"mean_surface_energy_J_per_m2": null, "ionisation_energy_eV": null, "electron_affinity_eV": null}, "structure": {"cell": {"a": 6.661, "b": 6.928, "c": 10.405, "beta": 129.46}, "sites": [["Ag", "2a", 0, 0.1512, 0], ["Ag", "2a", 0.2283, 0.317, 0.7537], ["Hg", "2a", 0.7211, 0.3116, 0.2383], ["Ge", "2a", 0.491, 0.1822, 0.4975], ["S", "2a", 0.1596, 0.1835, 0.5001], ["S", "2a", 0.3676, 0.3322, 0.267], ["S", "2a", 0.6081, 0.1179, 0.9922], ["S", "2a", 0.8278, 0.3295, 0.7285]], "relaxed_in": "r²SCAN", "starting_structure": "a calculated one from the Materials Project", "slab": {"atoms": 48, "thickness_A": 24.1, "surface_cell": {"a": 6.66, "b": 6.93, "gamma": 90.0}}}, "ground_state": {"method": "r²SCAN", "program": "dft", "energy_above_hull_meV_per_atom": 0, "magnetic_order": "none"}, "notes_on_the_results": {"notes": ["As cut, the slab has an electric field inside, from a polar cut or from charge that passes between its sides, and it wasn't relaxed. Another termination of this face needn't have one. Such a field tilts a slab's levels, and makes its energy depend on its thickness. So its figures are unreliable, and none is given as a value."], "on_the_method": {"known_error": "None applies, since it gives no value."}}, "run_times": {"this_property": ["The learned potential PET-OMat, first guess at the structure, which DFT may not use (16 atoms): 11 s on 4 vCPUs (AMD EPYC).", "The learned potential PET-OMat, screening and relaxations of candidate slabs, 4 runs (at most 128 atoms): from 89 s (1 face) to 11 min (16 faces) on 16 vCPUs (AMD EPYC), summing to 17 min.", "r²SCAN relaxation in a fixed cell, 4 runs (cell with vacuum): from 47 s (32 atoms, 12 k-points, 6 steps) to 4.0 min (96 atoms, 6 k-points, 7 steps) on 16 vCPUs (AMD EPYC), summing to 8.9 min.", "r²SCAN single point, 21 runs: from 12 s (16 atoms, 100 k-points) to 13 min (144 atoms, 18 k-points, cell with vacuum) on 16 vCPUs, summing to 54 min.", "r²SCAN single point (32 atoms, 6 k-points, cell with vacuum): 40 s on 4 vCPUs (AMD EPYC).", "r²SCAN single point with band energies, 2 runs (cell with vacuum): 3.1 min (48 atoms, 20 k-points, bands at 20 k-points) and 5.5 min (96 atoms, 9 k-points, bands at 14 k-points) on 16 vCPUs (AMD EPYC).", "r²SCAN single point with band energies (16 atoms, 54 k-points, bands at 1 k-point): 37 s on 4 vCPUs (AMD EPYC).", "HSE06 single point with band energies (16 atoms, 54 k-points, bands at 1 k-point): 39 s on 32 vCPUs (AMD EPYC).", "HSE06 single point (32 atoms, 6 k-points, cell with vacuum): 6.0 min on 16 vCPUs (AMD EPYC).", "Together these used 26 vCPU-hours.", "These runs were for 6 cuts of its faces together."]}}